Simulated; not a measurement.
{"formula": "CsBeUSe3", "space_group": "Cmcm", "property": "band gap", "method": {"name": "HSE06, without phonons or spin–orbit coupling", "program": "dft", "known_error": "We have no test on such magnets, and in our tests on four magnetic dioxides of actinides HSE06 missed the measured gap by 0.3 eV on average."}, "notes": ["HSE06 with spin–orbit coupling isn't set up here for magnets.", "Spin–orbit coupling, which is left out, splits a partly filled f shell, and may change this gap markedly.", "Coordinates of k are in the reciprocal axes of the conventional cell.", "The remaining notes are on the crystal's structure and ground state.", "A partly filled 5f shell has several states in r²SCAN, and a calculation can end in one that is up to 0.1 eV per atom above the lowest, with another gap and another ranking of the magnetic orders.", "The ground state's moments on uranium are the spins alone, without the orbital moments that spin–orbit coupling brings. The real moments on uranium, and their order, may be quite different, or they may vanish.", "r²SCAN puts the filled 5f levels of uranium too high and the empty ones too low, so the real gap may be much wider than r²SCAN's.", "r²SCAN+rVV10 can choose the wrong magnetic order, or give one to a crystal that really has none."], "structure": {"cell": {"a": 4.118, "b": 15.716, "c": 11.183}, "sites": [["Cs", "4c", 0, 0.2641, 0.25], ["Be", "4c", 0, 0.544, 0.25], ["U", "4a", 0, 0, 0], ["Se", "4c", 0, 0.9542, 0.25], ["Se", "8f", 0, 0.3811, 0.5815]], "relaxed_in": "r²SCAN+rVV10", "starting_structure": "a calculated one, made by putting other elements into a structure from the Materials Project or the Crystallography Open Database and relaxing it with the learned potential PET-OMat"}, "values": {"band_gap_eV": 1.09, "gap_type": "direct", "valence_top_at": "zone-boundary point k = (0, 1, 0)", "conduction_bottom_at": "zone-boundary point k = (0, 1, 0)", "least_direct_gap_eV": 1.09, "band_gap_with_spin_orbit_eV": null}, "ground_state": {"method": "r²SCAN+rVV10", "program": "dft", "energy_above_hull_meV_per_atom": 53, "band_gap_eV": 0.18, "band_gap_with_spin_orbit_eV": 0.0, "magnetic_order": "antiferromagnetic"}, "notes_on_the_results": {"notes": ["The valence bands are as high at Γ, to within 0.01 eV."]}, "run_times": {"this_property": ["HSE06 single point with band energies, 2 runs (12 atoms, 24 k-points, bands at 4 k-points, spin-polarised): 20 to 24 min each on 16 vCPUs (Intel Xeon).", "PBEsol+U single point, 2 runs (12 atoms, 10 k-points, spin-polarised): 25 to 48 s each on 4 vCPUs (Intel Xeon).", "PBEsol+U search for the lowest filling of the orbitals (12 atoms, 10 k-points, spin-polarised, light settings): 44 s on 4 vCPUs (Intel Xeon).", "Together these used 12 vCPU-hours."]}}